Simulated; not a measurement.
{"formula": "HfZrO4", "space_group": "P-1", "property": "a dopant's or impurity's charge states, levels and formation energy", "of": {"defect": "Ti on Zr's site"}, "series": ["Guests on Zr's site in HfZrO4 (P-1)", "Ti on Zr's site in different crystals"], "results": {"r²SCAN": {"method": {"name": "r²SCAN supercell at one k-point, searched from several starting structures in PBEsol, corrected for its size, and set against HSE06's band edges, with the energies of the states that are stable or nearly so from a larger supercell of 144 atoms", "program": "VASP 6.6.1 for the supercells and the alignment of the band edges, and our DFT code for the host's permittivities, gap in HSE06 and competing phases, with our own scripts for the search, the relaxations and the size correction", "known_error": "As it's run here, against 45 measured levels of 3d metals on a site (19 in Si or Ge), this method was 0.21 eV off on average, or 17% of the gap (101% at worst), and mostly too high, where guessing mid-gap is 24% off. Any that it didn't find in the gap (8) count as at its edge. That missed our pass mark, since it often mistook the change from one guest to another. As it's run here, 30 levels of 3d metals were 0.19 eV from measured ones on average, or 22% of their mean depth, and mostly too high. Any that it didn't find in the gap (1) count as at its edge. The tests of the method as it's run here weren't blind: the calculation, and our rules for which values count, were refined after results on those cases had been seen, though nothing was fitted to them. With earlier builds and no larger supercell, a blind test passed our mark on 28 levels of Ti to Cu, nearly all in tetrahedral semiconductors, whose depths were 0.18 eV from measured ones on average (21% of the mean depth), though both in gaps of over 3.5 eV were 0.8 eV too high. Formation energies were checked only for 8 interstitial 3d metals in Si, and were 0.43 eV (16%) from measured ones on average, and mostly too low.", "formation_energies": "They are VASP's, all lowered by 0.15 eV, which is our DFT code's difference from it on single points at a charge of 0, each with its own elements. That is because VASP's PAW files here are lighter."}, "values": {"host_band_gap_in_HSE06_eV": 5.38, "stable_charges": [2, 0, -1, -2], "transition_levels": [{"charges": "+2/0", "above_valence_band_eV": 0.62, "below_conduction_band_eV": 4.76}, {"charges": "0/-1", "above_valence_band_eV": 3.99, "below_conduction_band_eV": 1.39}, {"charges": "-1/-2", "above_valence_band_eV": 5.0, "below_conduction_band_eV": 0.37}], "formation_energy_with_fermi_level_at_valence_band_top_eV": {"+2": -0.77, "0": 0.48, "-1": 4.47, "-2": 9.47}, "formation_energy_with_fermi_level_in_mid_gap_eV": 0.48, "growth_for_these_energies": {"favours_the_defect": "most", "chemical_potentials_from_elements_at_0_K_eV": {"Ti": -7.8, "Zr": -9.04}, "in_equilibrium_with": ["solid TiO₂ from the Materials Project", "solid ZrO₂ from the Materials Project"]}, "unpaired_electrons": {"+2": 0, "0": 0, "-1": 1, "-2": 2}, "capture_of_a_carrier": {"charge_before": -1, "captures": "hole", "zero_phonon_line_eV": 3.99, "relaxation_energy_eV": 0.89, "mean_phonon_energy_meV": 72, "huang_rhys_factor": 12.4, "classical_barrier_to_nonradiative_capture_eV": 2.71, "emission_peak_if_radiative_eV": 3.1, "emission_width_at_300_K_eV": 0.63}, "further_charges_may_be_stable": true}, "bader_charges": {"method": "Bader's partition of r²SCAN's density in our DFT code, on VASP's structures and spins, in units of e. They are usually much smaller than formal charges.", "by_the_cell's_charge": {"+2": {"guest": 2.34, "atom_that_it_replaces": 2.69, "nearest_neighbours": [{"element": "O", "count": 7, "mean_charge": -1.14, "in_the_perfect_crystal": -1.36}]}, "0": {"guest": 2.35, "atom_that_it_replaces": 2.69, "nearest_neighbours": [{"element": "O", "count": 6, "mean_charge": -1.3, "in_the_perfect_crystal": -1.35}]}, "−1": {"guest": 2.05, "atom_that_it_replaces": 2.69, "nearest_neighbours": [{"element": "O", "count": 7, "mean_charge": -1.35, "in_the_perfect_crystal": -1.36}]}, "−2": {"guest": 1.73, "atom_that_it_replaces": 2.69, "nearest_neighbours": [{"element": "O", "count": 7, "mean_charge": -1.36, "in_the_perfect_crystal": -1.36}]}}}, "second_code": {"method": "Our DFT code repeated the stable states in r²SCAN as single points on VASP's structures and spins, with its own PAW files and its own energies of the elements. It then searched each for a lower electronic state, with the spin free and the atoms held. The structures, the band edges, any change in a larger supercell and any hydrogen-like estimate are taken from the first calculation, so those aren't checked.", "levels_above_valence_band": {"(+2/0)": {"VASP_eV": 0.62, "dft_eV": 0.66, "difference_as_percent_of_the_gap": 0.7}, "(0/−1)": {"VASP_eV": 3.99, "dft_eV": 4.03, "difference_as_percent_of_the_gap": 0.6}, "(−1/−2)": {"VASP_eV": 5.0, "dft_eV": 5.07, "difference_as_percent_of_the_gap": 1.1}}, "formation_energy_from_the_elements_in_mid_gap": {"VASP_eV": 1.86, "dft_eV": 1.72, "difference_as_percent": -7.8}, "search_by_charge": {"+2": "It found no state more than 0.05 eV lower.", "0": "It found no state more than 0.05 eV lower.", "−1": "It found no state more than 0.05 eV lower.", "−2": "It found no state more than 0.05 eV lower."}}, "g0w0": {"method": "Our DFT code ran G₀W₀ from r²SCAN, without spin–orbit coupling, on the host's own cell, with a k-mesh of 3×3×3, and on the defect's closed shells, with the supercell's 72 sites and one k-point. A closed shell's quasiparticle gives the level with the atoms held, and our own code corrects that for the cell's size, taking its charge as a point. VASP's energy of the relaxation that follows is added where an electron leaves, and subtracted where one arrives. A level that takes several electrons at once is the mean of its steps. These levels weren't converged in the cell's size or checked against measurements, and a d or f level can depend strongly on the functional from which G₀W₀ starts.", "host's_gap_eV": 5.74, "levels": {"(0/−1)": {"r²SCAN's_level_as_percent_of_HSE06's_gap": 74, "G₀W₀'s_level_above_its_valence_band_eV": 3.92, "as_percent_of_its_gap": 68, "steps": [{"from_charge": 0, "to_charge": -1, "G₀W₀'s_level_with_the_atoms_held_eV": 4.78, "r²SCAN's_relaxation_energy_eV": 0.89, "change_in_a_larger_supercell_eV": 0.03}]}}}}, "HSE06": {"method": {"name": "HSE06 supercell at one k-point, with the atoms relaxed from where r²SCAN left them after a search in PBEsol, and corrected for its size, with r²SCAN's changes of energy in a larger supercell of 144 atoms", "program": "Our DFT code, after the semilocal runs in VASP 6.6.1, with our own scripts for the search, the relaxations and the size correction", "known_error": "As it's run here, against 45 measured levels of 3d metals on a site (19 in Si or Ge), this method was 0.18 eV off on average, or 16% of the gap (101% at worst), where guessing mid-gap is 24% off. Any that it didn't find in the gap (7) count as at its edge. That missed our pass mark, since it often mistook the change from one guest to another. As it's run here, 30 levels of 3d metals were 0.18 eV from measured ones on average, or 21% of their mean depth. Any that it didn't find in the gap (5) count as at its edge. The tests of the method as it's run here weren't blind: the calculation, and our rules for which values count, were refined after results on those cases had been seen, though nothing was fitted to them."}, "values": {"host_band_gap_eV": 5.45, "stable_charges": [2, 0, -1, -2], "transition_levels": [{"charges": "+2/0", "above_valence_band_eV": 0.78, "below_conduction_band_eV": 4.67}, {"charges": "0/-1", "above_valence_band_eV": 3.75, "below_conduction_band_eV": 1.7}, {"charges": "-1/-2", "above_valence_band_eV": 5.25, "below_conduction_band_eV": 0.2}], "capture_of_a_carrier": {"charge_before": -1, "captures": "hole", "zero_phonon_line_eV": 3.75, "relaxation_energy_eV": 1.0, "mean_phonon_energy_meV": 73, "huang_rhys_factor": 13.7, "emission_peak_if_radiative_eV": 2.75, "emission_width_at_300_K_eV": 0.67}, "further_charges_may_be_stable": true}}, "DD-RSH-CAM": {"method": {"name": "DD-RSH-CAM supercell at one k-point, with the atoms relaxed from where r²SCAN left them after a search in PBEsol, and corrected for its size, with r²SCAN's changes of energy in a larger supercell of 144 atoms", "program": "Our DFT code, after the semilocal runs in VASP 6.6.1, with our own scripts for the search, the relaxations and the size correction", "known_error": "As it's run here, against 42 measured levels of 3d metals on a site (19 in Si or Ge), this method was 0.23 eV off on average, or 19% of the gap (89% at worst), where guessing mid-gap is 24% off. Any that it didn't find in the gap (7) count as at its edge. That missed our pass mark, since it often mistook the change from one guest to another. It gave no value for 3 more. As it's run here, 27 levels of 3d metals were 0.44 eV from measured ones on average, or 51% of their mean depth. We count that as a miss. Any that it didn't find in the gap (7) count as at its edge. It gave no value for 3 more, which may be the harder ones. The tests of the method as it's run here weren't blind: the calculation, and our rules for which values count, were refined after results on those cases had been seen, though nothing was fitted to them."}, "values": {"host_band_gap_eV": 6.53, "stable_charges": [2, 0, -1, -2], "transition_levels": [{"charges": "+2/0", "above_valence_band_eV": 1.49, "below_conduction_band_eV": 5.04}, {"charges": "0/-1", "above_valence_band_eV": 4.14, "below_conduction_band_eV": 2.38}, {"charges": "-1/-2", "above_valence_band_eV": 5.95, "below_conduction_band_eV": 0.58}], "capture_of_a_carrier": {"charge_before": -1, "captures": "hole", "zero_phonon_line_eV": 4.14, "relaxation_energy_eV": 1.11, "mean_phonon_energy_meV": 75, "huang_rhys_factor": 14.9, "classical_barrier_to_nonradiative_capture_eV": 2.07, "emission_peak_if_radiative_eV": 3.03, "emission_width_at_300_K_eV": 0.72}, "further_charges_may_be_stable": true}}}, "formation_energy_from_the_elements_in_mid_gap": {"about": "The guest comes from its element at 0 K, and any atom that it replaces returns to its own, so no compound limits their chemical potentials. The Fermi level is in the middle of HSE06's gap, and each method has its own lowest charge there. The elements have r²SCAN's structures and magnetic orders in each method, but for weak moments and moves worth under 0.05 eV, and any change that r²SCAN found in a larger supercell is added in each. Unless it's noted otherwise, the r²SCAN and rev-vdW-DF2 values are VASP's, shifted by our DFT code's difference from it on single points in r²SCAN. The HSE06 value comes from the same code and supercells as its levels, with no dispersion forces. The rev-vdW-DF2 value comes from single points in VASP on r²SCAN's structures and spins, at each charge within 0.5 eV of the lowest in r²SCAN. HSE06's and rev-vdW-DF2's formation energies haven't been checked against measurements. HSE06's value rests on elemental Ti and Zr, and a hybrid is poorly suited to a metal with partly filled d bands.", "r²SCAN": {"program": "VASP, shifted towards our DFT code", "charge": 0, "energy_eV": 1.72}, "HSE06": {"program": "our DFT code", "charge": 0, "energy_eV": 1.72, "by_charge_with_fermi_level_at_valence_band_top_eV": {"+2": 0.16, "0": 1.72, "−1": 5.47, "−2": 10.72}}, "rev-vdW-DF2": {"program": "VASP, shifted towards our DFT code", "charge": 0, "energy_eV": 1.58}, "agreement": {"on_the_sign": "they agree", "spread_eV": 0.14, "spread_as_percent_of_the_mean_size": 8}}, "explaining_quantities": {"about": "These are for the first supercell, and the charges that came out stable, except those whose energy is only an estimate. Each functional relaxes from the last one's structure, and stops once it's predicted to gain under 8 meV more (16 in r²SCAN, after its first step), so distances may be a few hundredths of an Å off its own minimum, or still the last one's. One k-point can split bonds that should be equal, by as much as 6% for a soft centre in a narrow gap, and so a splitting of that size doesn't show a real distortion. A guest's move off its site may be false too. Orbitals are Kohn–Sham ones at the supercell's one k-point, which misses the band edges, and count from that functional's own valence-band top with no correction for the cell's charge, so they aren't transition levels. The nearest atoms needn't all be bonded.", "host_band_edges_on_r²SCAN's_structure_with_the_mean_potentials_aligned": {"r²SCAN": {"valence_band_top_eV": 0.0, "conduction_band_bottom_eV": 4.29}, "HSE06": {"valence_band_top_eV": -0.7, "conduction_band_bottom_eV": 4.68}}, "host_static_permittivity_in_r²SCAN_principal_values": [15.5, 19.6, 21.4], "r²SCAN": {"moments_and_shares": "within VASP's atomic spheres", "nearest_atoms_of_the_replaced_atom_Å": {"O": [2.06, 2.07, 2.15, 2.16, 2.18, 2.26, 2.27]}, "by_charge": {"+2": {"no_atom_moved_in_this_functional": true, "nearest_atoms_Å": {"O": [1.93, 1.94, 2.01, 2.02, 2.13, 2.16, 2.23]}, "guest_off_its_site_Å": 0.24, "largest_move_of_a_host_atom_Å": 0.92, "the_cell's_moment_μB": 0, "highest_filled_orbital": {"eV": -0.06, "percent_on_the_guest": 1}, "lowest_empty_orbital": {"eV": 3.19, "percent_on_the_guest": 74}}, "0": {"no_atom_moved_in_this_functional": true, "nearest_atoms_Å": {"O": [1.88, 1.93, 2.02, 2.13, 2.13, 2.28, 2.36]}, "guest_off_its_site_Å": 0.11, "largest_move_of_a_host_atom_Å": 0.1, "the_cell's_moment_μB": 0, "highest_filled_orbital": {"eV": -0.04, "percent_on_the_guest": 0}, "lowest_empty_orbital": {"eV": 3.3, "percent_on_the_guest": 86}}, "-1": {"nearest_atoms_Å": {"O": [2.03, 2.05, 2.06, 2.19, 2.2, 2.28, 2.31]}, "guest_off_its_site_Å": 0.05, "largest_move_of_a_host_atom_Å": 0.06, "the_cell's_moment_μB": 1, "moment_on_the_guest_μB": 0.88, "highest_filled_orbital": {"eV": 3.26, "percent_on_the_guest": 86}, "lowest_empty_orbital": {"eV": 4.01, "percent_on_the_guest": 83}}, "-2": {"nearest_atoms_Å": {"O": [2.11, 2.12, 2.13, 2.24, 2.25, 2.27, 2.33]}, "guest_off_its_site_Å": 0.06, "largest_move_of_a_host_atom_Å": 0.11, "the_cell's_moment_μB": 2, "moment_on_the_guest_μB": 1.43, "highest_filled_orbital": {"eV": 4.12, "percent_on_the_guest": 81}, "lowest_empty_orbital": {"eV": 4.51, "percent_on_the_guest": 0}}}}, "HSE06": {"moments_and_shares": "Hirshfeld's and Voronoi's, in our DFT code", "nearest_atoms_of_the_replaced_atom_Å": {"O": [2.05, 2.06, 2.14, 2.16, 2.17, 2.26, 2.27]}, "by_charge": {"+2": {"nearest_atoms_Å": {"O": [1.92, 1.98, 2.0, 2.12, 2.16, 2.22]}, "guest_off_its_site_Å": 0.25, "largest_move_of_a_host_atom_Å": 0.92, "the_cell's_moment_μB": 0, "highest_filled_orbital": {"eV": -0.06, "percent_on_the_guest": 0}, "lowest_empty_orbital": {"eV": 4.71, "percent_on_the_guest": 68}}, "0": {"nearest_atoms_Å": {"O": [1.87, 1.91, 2.0, 2.11, 2.12, 2.29, 2.36]}, "guest_off_its_site_Å": 0.11, "largest_move_of_a_host_atom_Å": 0.11, "the_cell's_moment_μB": 0, "highest_filled_orbital": {"eV": -0.05, "percent_on_the_guest": 0}, "lowest_empty_orbital": {"eV": 4.68, "percent_on_the_guest": 75}}, "-1": {"nearest_atoms_Å": {"O": [2.03, 2.04, 2.05, 2.19, 2.19, 2.28, 2.32]}, "guest_off_its_site_Å": 0.05, "largest_move_of_a_host_atom_Å": 0.06, "the_cell's_moment_μB": 1, "moment_on_the_guest_μB": 0.88, "highest_filled_orbital": {"eV": 2.74, "percent_on_the_guest": 78}, "lowest_empty_orbital": {"eV": 5.63, "percent_on_the_guest": 50}}, "-2": {"nearest_atoms_Å": {"O": [2.14, 2.15, 2.17, 2.26, 2.26, 2.29, 2.35]}, "guest_off_its_site_Å": 0.07, "largest_move_of_a_host_atom_Å": 0.15, "the_cell's_moment_μB": 2, "moment_on_the_guest_μB": 1.58, "highest_filled_orbital": {"eV": 4.32, "percent_on_the_guest": 72}, "lowest_empty_orbital": {"eV": 5.71, "percent_on_the_guest": 0}}}}, "DD-RSH-CAM": {"moments_and_shares": "Hirshfeld's and Voronoi's, in our DFT code", "nearest_atoms_of_the_replaced_atom_Å": {"O": [2.05, 2.06, 2.13, 2.15, 2.16, 2.26, 2.28]}, "by_charge": {"+2": {"nearest_atoms_Å": {"O": [1.91, 1.98, 1.99, 2.09, 2.17, 2.22]}, "guest_off_its_site_Å": 0.27, "largest_move_of_a_host_atom_Å": 0.94, "the_cell's_moment_μB": 0, "highest_filled_orbital": {"eV": -0.06, "percent_on_the_guest": 0}, "lowest_empty_orbital": {"eV": 6.0, "percent_on_the_guest": 62}}, "0": {"nearest_atoms_Å": {"O": [1.86, 1.91, 1.98, 2.09, 2.12, 2.3, 2.38]}, "guest_off_its_site_Å": 0.11, "largest_move_of_a_host_atom_Å": 0.12, "the_cell's_moment_μB": 0, "highest_filled_orbital": {"eV": -0.06, "percent_on_the_guest": 0}, "lowest_empty_orbital": {"eV": 6.01, "percent_on_the_guest": 72}}, "-1": {"nearest_atoms_Å": {"O": [2.02, 2.04, 2.04, 2.18, 2.2, 2.3, 2.34]}, "guest_off_its_site_Å": 0.06, "largest_move_of_a_host_atom_Å": 0.05, "the_cell's_moment_μB": 1, "moment_on_the_guest_μB": 0.89, "highest_filled_orbital": {"eV": 2.13, "percent_on_the_guest": 78}, "lowest_empty_orbital": {"eV": 6.79, "percent_on_the_guest": 3}}, "-2": {"nearest_atoms_Å": {"O": [2.15, 2.16, 2.18, 2.26, 2.27, 2.31, 2.37]}, "guest_off_its_site_Å": 0.06, "largest_move_of_a_host_atom_Å": 0.15, "the_cell's_moment_μB": 2, "moment_on_the_guest_μB": 1.66, "highest_filled_orbital": {"eV": 4.26, "percent_on_the_guest": 77}, "lowest_empty_orbital": {"eV": 6.8, "percent_on_the_guest": 0}}}}}, "structure": {"host": {"relaxed_in": "r²SCAN", "relaxed_by": "our DFT code", "cell": {"a": 5.133, "b": 5.204, "c": 5.312, "alpha": 89.89, "beta": 80.57, "gamma": 89.85}, "sites": [["Hf", "2i", 0.2229, 0.4587, 0.2084], ["Zr", "2i", 0.2246, 0.0427, 0.7095], ["O", "2i", 0.0505, 0.7554, 0.9784], ["O", "2i", 0.052, 0.7403, 0.4782], ["O", "2i", 0.4289, 0.167, 0.3435], ["O", "2i", 0.4318, 0.3345, 0.8447]], "starting_structure": "an ordered model of a disordered alloy, made by putting other elements into a structure from the Materials Project or the Crystallography Open Database and relaxing it with the learned potential PET-OMat"}, "defect_in_r²SCAN": {"supercell_vectors_Å": [[-6.006, 5.199, -5.218], [-6.042, -5.209, -5.214], [-3.35, 0.023, 10.493]], "the_16_nearest_atoms_from_the_guest_by_charge_Å": {"+2": [["O", 1.7, -0.88, -0.26], ["O", -0.55, -1.27, 1.36], ["O", -0.93, -1.31, -1.2], ["O", 1.13, 1.67, -0.18], ["O", -1.42, 1.25, -0.99], ["O", -0.78, 1.24, 1.59], ["O", 1.06, 1.17, -1.58], ["Hf", -2.14, -2.42, 0.44], ["Zr", -2.61, -0.26, -2.21], ["Zr", 2.63, -0.27, -2.18], ["Hf", -2.06, 2.78, 0.44], ["Zr", -1.66, -0.23, 3.06], ["O", -3.33, -0.98, -0.36], ["Hf", -0.41, 2.44, -2.6], ["O", 1.33, -1.65, -2.92], ["O", 2.25, -1.75, 2.33]], "0": [["O", 1.07, 1.39, 0.69], ["O", 1.55, -1.12, -0.25], ["O", 0.61, 0.58, -1.83], ["O", -0.72, -1.47, 1.36], ["O", -1.62, 1.03, -0.92], ["O", -1.21, 1.02, 1.65], ["O", -1.19, -1.64, -1.22], ["Zr", 2.35, -0.5, -2.19], ["Hf", -0.54, 2.09, -2.59], ["Hf", 0.34, 2.11, 2.62], ["Hf", -2.29, 2.51, 0.45], ["Hf", -2.29, -2.62, 0.43], ["Zr", -2.76, -0.51, -2.17], ["Zr", -1.86, -0.48, 3.03], ["O", 2.06, -2.01, 2.32], ["O", 1.53, 0.61, 3.33]], "-1": [["O", 1.16, 1.48, 0.76], ["O", 1.7, -1.12, -0.24], ["O", 0.66, 0.61, -1.85], ["O", -0.66, -1.5, 1.46], ["O", -1.64, 1.12, -0.96], ["O", -1.12, -1.6, -1.17], ["O", -1.16, 1.06, 1.69], ["Zr", 2.4, -0.47, -2.12], ["Hf", -0.48, 2.12, -2.57], ["Hf", -2.21, 2.54, 0.48], ["Hf", 0.43, 2.13, 2.63], ["Hf", -2.21, -2.58, 0.48], ["Zr", -2.68, -0.45, -2.13], ["Zr", -1.79, -0.44, 3.07], ["O", -3.44, -1.12, -0.23], ["O", 1.23, -1.98, -2.88]], "-2": [["O", 1.79, -1.1, -0.23], ["O", 1.24, 1.55, 0.75], ["O", 0.74, 0.65, -1.89], ["O", -1.64, 1.16, -1.0], ["O", -0.62, -1.55, 1.51], ["O", -1.07, -1.62, -1.17], ["O", -1.15, 1.1, 1.71], ["Zr", 2.44, -0.44, -2.1], ["Hf", -2.13, 2.55, 0.47], ["Hf", -0.41, 2.13, -2.57], ["Hf", -2.15, -2.56, 0.49], ["Zr", -2.6, -0.43, -2.13], ["Hf", 0.51, 2.13, 2.6], ["Zr", -1.71, -0.43, 3.06], ["O", -3.37, -1.09, -0.22], ["O", 1.29, -1.97, -2.88]]}}}, "notes": {"on all the methods": ["Charges from +2 to −2 were calculated, in a supercell of 72 atoms whose images lie 9.5 Å apart. There, at one mean-value k-point, away from Γ, VASP relaxed 69 defect structures with PBEsol, and then, with r²SCAN, the best at each charge that the defect held. A relaxation stops, often at its first step in the second functional, once it is predicted to gain under 4 meV more in the first or 8 meV in the second (16 after its first step), and that gain is counted. One that runs out of steps may have up to 50 meV left. The size correction (after Kumagai and Oba) uses a static permittivity of 16 to 21 by axis. Of the structures in PBEsol, 24 began from random distortions, at charges of +2, 0, −1 and −2, and eleven of these came to no usable end. Where PBEsol left other forms near the best there, the lowest few were relaxed in r²SCAN too. That stage found no clearly lower state that is counted.", "The search didn't go past a charge of +2, at which two O are bonded to each other. Such a state can often take a further hole, so a higher charge may be stable.", "An electron that might trap itself beside it wasn't sought.", "This Ti has no valence electron left to give once the defect's charge is 0, so at +2 the further holes are on the host's atoms.", "Only the nearest neighbours are listed, so longer bonds may be left out.", "Every value leaves out spin–orbit coupling, which in r²SCAN hardly changes the host's gap.", "The host was relaxed with its symmetry kept. On a coarser k-mesh that both codes took, VASP's gap with the supercell's PAW files differs from our DFT code's in HSE06 by −0.027 eV (−0.5%), and in DD-RSH-CAM by −0.047 eV (−0.7%). The conduction-band bottom is set by our DFT code's gap, so depths below it from VASP's cells would change by as much against VASP's own.", "DD-RSH-CAM's share of exact exchange comes from the electronic permittivity in r²SCAN, and wasn't made self-consistent. Fitted to the screening in the random-phase approximation on r²SCAN's bands, its inverse range is 1.49 Å⁻¹.", "The search can still miss a lower structure. In 91 settled defects of a random sample, twelve further random starting structures at each charge that they held lowered the least energy at some Fermi level by over 0.1 eV in 11, in r²SCAN's first supercell. The median of those falls was 0.4 eV (17% of the gap), and the largest 1.9 eV. Counting unstable charges too, 27 of 424 states fell by over 0.1 eV. This record's values include no such further random structures.", "To scale any error here, 0.1 eV is 1.9% of this crystal's gap in HSE06. The tests and other runs of ours that the methods' notes cite mostly used earlier builds of the programs."], "on r²SCAN": ["Aligned by the mean electrostatic potential, HSE06's valence-band top lies 0.70 eV below r²SCAN's, and its conduction-band bottom 0.39 eV above r²SCAN's, whose gap is 4.29 eV with the supercell's settings. Unless it is said below, a deep level stays put while those edges move, so its depth changes by that edge's shift.", "With r²SCAN, VASP also relaxed the states that are stable or nearly so in a larger supercell, of 144 atoms whose images lie 12.4 Å apart, and corrected them likewise. That changed their energies by +0.06 eV at +2, 0.00 eV at +1 with the hole trapped, 0.00 eV at 0, +0.02 eV at −1 and +0.05 eV at −2. The results include those changes, while the structures and the relaxation that follows a capture are the first cell's. Any other charge takes the change of the nearest one that was repeated without a trapped carrier. Counting from the valence-band top, the first cell alone gave (+2/0) at 0.65 eV; (0/−1) at 3.97 eV; (−1/−2) at 4.98 eV.", "The level (+2/0) takes more than one electron at once (negative U), and there the charge +1 lies 0.20 eV higher with its hole self-trapped (and its self-interaction taken out).", "At a charge of 0, it has 7 O at 1.88 to 2.36 Å, where Zr had 7 O at 2.05 to 2.27 Å. At a charge of −1, with one unpaired electron and 93% of the atoms' spin on one Ti, it has 7 O at 2.03 to 2.31 Å, where Zr had 7 O at 2.05 to 2.27 Å. At a charge of +2, it has 7 O at 1.93 to 2.23 Å, where Zr had 7 O at 2.05 to 2.27 Å, and one O atom has moved 0.9 Å off its site, and two O have formed a bond of 1.49 Å. At a charge of −2, with two unpaired electrons and 82% of the atoms' spin on one Ti, it has 7 O at 2.11 to 2.33 Å, where Zr had 7 O at 2.05 to 2.27 Å.", "At a charge of −1 the defect can capture a hole from the valence-band top, which frees 3.99 eV. The atoms then move, by 1.6 amu^½ Å in mass-weighted distance, and give 0.89 eV to phonons, so the emission peaks at 3.10 eV. Of that relaxation, 0.32 eV is the correction for the cell's size, mostly for the ions' polarisation beyond it. The motion and its forces are only those within the cell. By the forces that set off that motion, the phonons' mean energy is 72 meV, and so the Huang–Rhys factor is 12. That makes the band 0.60 eV wide at half its height in the cold, and 0.63 eV at 300 K. The two states' parabolas cross 2.7 eV up, which is the classical barrier to capture without light. Any error in HSE06's gap passes into these energies. Stiff modes rule the phonons' mean energy, so the Huang–Rhys factor is a lower bound. This isn't the light of a transition within Ti's own d or f shells, which wasn't calculated. The hole is taken from its band's edge, though by this method it first traps itself in this crystal, by 0.35 eV, which would lower the zero-phonon line by as much. In our tests of an earlier version of this method in GaN, emission peaks were 0.15 to 0.9 eV too low, or 4 to 26% of its gap.", "Where Ti has a partly filled d or f shell, its levels are less sure, since r²SCAN misplaces such a shell.", "With the Fermi level at the valence-band top, the formation energy is 0.06 eV at a charge of +1. By these runs that charge is never stable.", "O₂ is taken as no richer than at 1000 K and 1 bar, and all else is at 0 K. With the Fermi level less than 0.38 eV above the valence-band top, or less than 0.91 eV below the conduction-band bottom, its energy is below zero, so it would form until it had pushed the Fermi level back.", "The level (+2/0) lies inside r²SCAN's own valence band, and would leave the gap if it moved with that edge to HSE06's. The level (−1/−2) lies inside r²SCAN's own conduction band, and would leave the gap if it moved with that edge to HSE06's. By this method, but for the move of the valence-band top to HSE06's, the last hole at a charge of +2 is bound hardly more deeply, if at all, than one that traps itself in the perfect crystal, which gains 0.35 eV with its self-interaction avoided. So it may belong or pass to the host, and that charge may not be stable. HSE06 often makes so wide a gap too narrow, by a few tenths of an eV or, in the widest, by over 2 eV, so levels may lie further from one edge or both than is given, and one just inside the true gap may be missed. The edges' error also passes into the formation energies of charged states, and of those with a shallow or localised carrier.", "At a charge of +2, some of the holes are in a bond between the host's own O atoms. In r²SCAN the lowest such bond that we found in the perfect crystal, calculated likewise, has its own level (+2/0) 0.42 eV above the valence-band top. To move two of the defect's holes into one far away would cost 0.40 eV at +2.", "The chemical potentials rest on energies at 0 K in r²SCAN, by our DFT code, of the elements, the host and any competing phases, each relaxed within its symmetry and searched for lower magnetic states in small cells. Those phases were picked from lists of known and predicted crystals by earlier calculations and learned potentials' estimates, so one may have been missed. Unmeasured cells that seem to be only the host with a little of the guest weren't counted.", "The formation energy depends only on the difference between the two chemical potentials, and other pairs may give the same."], "on HSE06": ["Our DFT code then relaxed the perfect cell and five of the defect's structures in HSE06, on the same lattice. The perfect cell's atoms moved by up to 0.02 Å, which gained 0.10 eV, and the defect's structures were given the same moves beforehand. The valence-band top and the gap of 5.45 eV are HSE06's by our DFT code for the crystal's own cell, whose atoms were relaxed likewise, but on a k-mesh and with its symmetry kept. That widened the gap by 0.07 eV.", "At each structure's end our DFT code searched for a lower electronic state, with the net spin free. The atoms were held in that search, so it can miss a state that is lower only once they have moved. For the states that count it found none more than 0.03 eV lower.", "With r²SCAN, VASP also relaxed the states that are stable or nearly so in a larger supercell, of 144 atoms whose images lie 12.4 Å apart, and corrected them likewise. That changed their energies by +0.06 eV at +2, 0.00 eV at +1, 0.00 eV at 0, +0.02 eV at −1 and +0.05 eV at −2. HSE06 wasn't run in that cell, and its energies at those charges are given the same changes. Any other charge takes the change of the nearest one that was repeated without a trapped carrier. Where its own hole is spread and not trapped, that state takes the change of the one without it.", "As the Fermi level rises through the gap, the defect's charge goes from +2 to 0, then −1, then −2. (+2/0) lies 0.78 eV above the valence-band top and 4.67 eV below the conduction-band bottom. It takes more than one electron at once (negative U), and there the charge +1 lies 0.50 eV higher. (0/−1) lies 3.75 eV above the valence-band top and 1.70 eV below the conduction-band bottom. (−1/−2) lies 5.25 eV above the valence-band top and 0.20 eV below the conduction-band bottom.", "Counting from the valence-band top, the study from r²SCAN's energies, in HSE06's gap of 5.38 eV on r²SCAN's structure, has (+2/0) at 0.62 eV; (0/−1) at 3.99 eV; (−1/−2) at 5.00 eV.", "At a charge of 0, it has 7 O at 1.87 to 2.36 Å, where Zr had 7 O at 2.04 to 2.27 Å. At a charge of −1, with one unpaired electron and 88% of the atoms' spin on one Ti, it has 7 O at 2.03 to 2.32 Å, where Zr had 7 O at 2.04 to 2.27 Å. At a charge of +2, it has 7 O at 1.90 to 2.22 Å, where Zr had 7 O at 2.04 to 2.27 Å, and lies 0.3 Å off the site, and one O atom has moved 0.9 Å off its site, and two O have formed a bond of 1.45 Å. At a charge of −2, with two unpaired electrons and 79% of the atoms' spin on one Ti, it has 7 O at 2.14 to 2.35 Å, where Zr had 7 O at 2.04 to 2.27 Å.", "The defect's own relaxation in HSE06 gained 0.04 eV at +2, 0.05 eV at +1, 0.01 eV at 0, 0.01 eV at −1 and 0.05 eV at −2.", "At a charge of −1 the defect can capture a hole from the valence-band top, which frees 3.75 eV. The atoms then move, by 1.5 amu^½ Å in mass-weighted distance, and give 1.00 eV to phonons, so the emission peaks at 2.75 eV. Of that relaxation, 0.33 eV is the correction for the cell's size, mostly for the ions' polarisation beyond it. The motion and its forces are only those within the cell. By the forces that set off that motion, the phonons' mean energy is 73 meV, and so the Huang–Rhys factor is 14. That makes the band 0.63 eV wide at half its height in the cold, and 0.67 eV at 300 K. The two states' parabolas cross 1.9 eV up, which is the classical barrier to capture without light. Any error in HSE06's gap passes into these energies. Stiff modes rule the phonons' mean energy, so the Huang–Rhys factor is a lower bound. This isn't the light of a transition within Ti's own d or f shells, which wasn't calculated. This hybrid's light, as it's calculated here, wasn't checked against measurement.", "Where Ti has a partly filled d or f shell, its levels are less sure, since its starting structures and spins come from semilocal functionals, and a hybrid too can misplace such a shell. That near the conduction-band bottom, and at so high a charge, (−1/−2) may not lie in the gap at all, given the error of the correction for the cell's size.", "In the study in r²SCAN, but for the move of the valence-band top to HSE06's, the last hole at a charge of +2 is bound hardly more deeply, if at all, than one that traps itself in the perfect crystal, which gains 0.35 eV with its self-interaction avoided. So it may belong or pass to the host, and that charge may not be stable. HSE06 often makes so wide a gap too narrow, by a few tenths of an eV or, in the widest, by over 2 eV, so levels may lie further from one edge or both than is given, and one just inside the true gap may be missed.", "At a charge of +2, some of the holes are in a bond between the host's own O atoms. In HSE06 the lowest such bond that we found in the perfect crystal, calculated likewise, has its own level (+2/0) 0.58 eV above the valence-band top. To move two of the defect's holes into one far away would cost 0.40 eV at +2."], "on DD-RSH-CAM": ["Our DFT code then relaxed the perfect cell and five of the defect's structures in DD-RSH-CAM, on the same lattice. The perfect cell's atoms moved by up to 0.06 Å, which gained 0.20 eV, and the defect's structures were given the same moves beforehand. The valence-band top and the gap of 6.53 eV are DD-RSH-CAM's by our DFT code for the crystal's own cell, whose atoms were relaxed likewise, but on a k-mesh and with its symmetry kept. That widened the gap by 0.14 eV. DD-RSH-CAM's share of exact exchange falls from 100% at short range to 21% at long range, which is the inverse of the crystal's electronic permittivity, and is half way between at 0.3 Å. Where a band edge is made of d levels whose shell isn't full, DD-RSH-CAM's gap can be far too wide: by 1 to 3 eV in the monoxides from MnO to NiO (Liu et al., 2020, J. Phys.: Condens. Matter 32, 015502). In our tests it is 0.7 eV too wide in TiO₂, whose shell is empty, and in LiCoO₂, whose cobalt has no moment, it is 6.5 eV where HSE06 gives 4.2.", "At each structure's end our DFT code searched for a lower electronic state, with the net spin free. The atoms were held in that search, so it can miss a state that is lower only once they have moved. For the states that count it found none more than 0.03 eV lower.", "With r²SCAN, VASP also relaxed the states that are stable or nearly so in a larger supercell, of 144 atoms whose images lie 12.4 Å apart, and corrected them likewise. That changed their energies by +0.06 eV at +2, 0.00 eV at +1, 0.00 eV at 0, +0.02 eV at −1 and +0.05 eV at −2. DD-RSH-CAM wasn't run in that cell, and its energies at those charges are given the same changes. Any other charge takes the change of the nearest one that was repeated without a trapped carrier. Where its own hole is spread and not trapped, that state takes the change of the one without it.", "As the Fermi level rises through the gap, the defect's charge goes from +2 to 0, then −1, then −2. (+2/0) lies 1.49 eV above the valence-band top and 5.04 eV below the conduction-band bottom. It takes more than one electron at once (negative U), and there the charge +1 lies 0.28 eV higher. (0/−1) lies 4.14 eV above the valence-band top and 2.38 eV below the conduction-band bottom. (−1/−2) lies 5.95 eV above the valence-band top and 0.58 eV below the conduction-band bottom.", "Counting from the valence-band top, the study from r²SCAN's energies, in HSE06's gap of 5.4 eV, has (+2/0) at 0.62 eV; (0/−1) at 3.99 eV; (−1/−2) at 5.00 eV. That puts (+2/0) 4.76 eV, (0/−1) 1.39 eV and (−1/−2) 0.37 eV below HSE06's conduction-band bottom.", "At a charge of 0, it has 7 O at 1.86 to 2.38 Å, where Zr had 7 O at 2.04 to 2.28 Å. At a charge of −1, with one unpaired electron and 90% of the atoms' spin on one Ti, it has 7 O at 2.02 to 2.34 Å, where Zr had 7 O at 2.04 to 2.28 Å. At a charge of +2, it has 7 O at 1.90 to 2.22 Å, where Zr had 7 O at 2.04 to 2.28 Å, and lies 0.3 Å off the site, and one O atom has moved 0.9 Å off its site, and two O have formed a bond of 1.44 Å. At a charge of −2, with two unpaired electrons and 83% of the atoms' spin on one Ti, it has 7 O at 2.15 to 2.37 Å, where Zr had 7 O at 2.04 to 2.28 Å.", "The defect's own relaxation in DD-RSH-CAM gained 0.05 eV at +2, 0.17 eV at +1, 0.01 eV at 0, 0.01 eV at −1 and 0.11 eV at −2.", "At a charge of −1 the defect can capture a hole from the valence-band top, which frees 4.14 eV. The atoms then move, by 1.6 amu^½ Å in mass-weighted distance, and give 1.11 eV to phonons, so the emission peaks at 3.03 eV. Of that relaxation, 0.34 eV is the correction for the cell's size, mostly for the ions' polarisation beyond it. The motion and its forces are only those within the cell. By the forces that set off that motion, the phonons' mean energy is 75 meV, and so the Huang–Rhys factor is 15. That makes the band 0.68 eV wide at half its height in the cold, and 0.72 eV at 300 K. The two states' parabolas cross 2.1 eV up, which is the classical barrier to capture without light. Any error in DD-RSH-CAM's gap passes into these energies. Stiff modes rule the phonons' mean energy, so the Huang–Rhys factor is a lower bound. This isn't the light of a transition within Ti's own d or f shells, which wasn't calculated. This hybrid's light, as it's calculated here, wasn't checked against measurement.", "Where Ti has a partly filled d or f shell, its levels are less sure, since its starting structures and spins come from semilocal functionals, and a hybrid too can misplace such a shell.", "In the study in r²SCAN, but for the move of the valence-band top to HSE06's, the last hole at a charge of +2 is bound hardly more deeply, if at all, than one that traps itself in the perfect crystal, which gains 0.35 eV with its self-interaction avoided. So it may belong or pass to the host, and that charge may not be stable.", "At a charge of +2, some of the holes are in a bond between the host's own O atoms. In DD-RSH-CAM the lowest such bond that we found in the perfect crystal, calculated likewise, has its own level (+2/0) 1.29 eV above the valence-band top. To move two of the defect's holes into one far away would cost 0.39 eV at +2."]}, "run_times": ["HSE06 single point, with a search for lower states, in our DFT code, 2 runs (72 atoms): 172 to 518 s each on 8 vCPUs (AMD EPYC).", "HSE06 relaxation, with a search for lower states, in our DFT code, 6 runs (72 atoms): 307 to 1,613 s each on 8 vCPUs (AMD EPYC, Intel Xeon).", "HSE06 band edges of the host in our DFT code (12 atoms): 26 s on 16 vCPUs (AMD EPYC).", "HSE06 relaxation of the host's own cell in our DFT code (12 atoms): 180 s on 8 vCPUs (Intel Xeon).", "HSE06 band edges of the host in our DFT code (12 atoms): 40 s on 8 vCPUs (AMD EPYC).", "DD-RSH-CAM single point, with a search for lower states, in our DFT code, 2 runs (72 atoms): 738 to 879 s each on 8 vCPUs (AMD EPYC, Intel Xeon).", "DD-RSH-CAM relaxation, with a search for lower states, in our DFT code, 6 runs (72 atoms): 609 to 6,588 s each on 8 vCPUs (AMD EPYC, Intel Xeon).", "DD-RSH-CAM band edges of the host in our DFT code (12 atoms): 32 s on 16 vCPUs (AMD EPYC).", "DD-RSH-CAM relaxation of the host's own cell in our DFT code (12 atoms): 278 s on 8 vCPUs (Intel Xeon).", "DD-RSH-CAM band edges of the host in our DFT code (12 atoms): 132 s on 8 vCPUs (AMD EPYC).", "HSE06 single point of a reference in our DFT code, 2 runs (2 atoms): 37 to 41 s each on 8 vCPUs (AMD EPYC).", "r²SCAN single point, with a search for lower states, in our DFT code, 5 runs (72 atoms): 38 to 156 s each on 8 vCPUs (AMD EPYC, Intel Xeon).", "r²SCAN single point of a reference in our DFT code, 2 runs (2 atoms): 6 to 8 s each on 8 vCPUs (AMD EPYC).", "G₀W₀ of the host in our DFT code (12 atoms): 14 s on 16 vCPUs (AMD EPYC).", "G₀W₀ of a doped supercell in our DFT code (72 atoms): 199 s on 16 vCPUs (Intel Xeon)."]}